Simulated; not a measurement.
{"molecule": "Zr(allyl)Cl3", "what": "The cross section and rate for the ionisation of (allyl)trichlorozirconium by electrons, with its polarisability, in the gas", "formula": "C3H5Cl3Zr", "ligands": {"allyl": "allyl"}, "about": "Each species is calculated as one molecule in vacuum, in its lowest form found. Molecules are chosen to fill series, and some have never been made.", "series": ["The ions of M(allyl)Cl3, in the gas", "The ions of ZrCl3X, in the gas"], "method": {"structure": "The lowest form found of the neutral, a singlet, from starts that the learned potential OrbMol-v2 proposed. It was relaxed in ωB97X-D3(BJ), in PySCF.", "cross_section": "The binary-encounter-Bethe (BEB) model of Kim and Rudd (Phys. Rev. A 50, 3954), a formula with no fitted constant, on the binding and kinetic energies of Hartree–Fock orbitals from PySCF 2.15.1. Those are in def2-TZVP. The level with the largest share (99%) of the orbital that ωB97X-D3(BJ)'s ion lacks is moved to ωB97M-V's vertical ionisation energy, as is any that lies above that, and the others keep Hartree–Fock's energies, which are often too deep. The rates depend strongly on those levels, so they're rougher than the peak. It's the total over all the ions that a collision gives, but leaves out excitation followed by autoionisation. Orbitals of like energies are listed together. Atoms beyond Ne have that basis uncontracted, and SBKJC core potentials, after Huo and Kim (Chem. Phys. Lett. 319, 576). Ionisation from those cores is left out.", "on_G₀W₀'s_levels": "The same sum, on ωB97X-D3(BJ)'s orbitals in that basis, with their binding energies from PySCF's G₀W₀ (density-fitted, by analytic continuation), and with no level moved. Each estimates a band of the photoelectron spectrum, without spin–orbit coupling, though beyond about 20 eV a real band often breaks up into satellites. Levels that DFT puts deeper than 40 eV only keep DFT's energies, and are marked so. A level's make-up is Löwdin's, in the free atoms' orbitals.", "dipole_and_polarisability": "ωB97M-V without its VV10 term, in PySCF, with all electrons in x2c-TZVPPall and diffuse functions. The polarisability is the electronic part alone, from the dipole in small static fields."}, "checks_against_measurements": ["On 1 measured peak cross section of a transition metal's compound, BEB on Hartree–Fock's levels is off by 0.30 Å² (2.0%), but that is too few to judge. BEB on G₀W₀'s levels is off by 9.7%.", "The rates, and the cross sections away from the peak, aren't checked.", "On 23 measured first photoelectron bands of transition metals' compounds (mostly closed shells), G₀W₀ is off by a mean of 0.25 eV (2.6%) and at most 0.7 eV, which passes the limit of 5% that was set beforehand. Their deeper levels aren't checked.", "On 16 measured polarisabilities (of hydrides, halides, three metallocenes and OsO4), ωB97M-V is off by a mean of 0.31 Å³ (3.6%), which passes the limit of 6% that was set beforehand, as do its trends. It had no case like this one, so this counts as unchecked."], "vertical_ionisation_energy_eV": {"ωB97M-V": 9.14, "PBE0-D3(BJ)": 8.97, "r²SCAN-D4": 8.82, "B2GP-PLYP-D3(BJ)": 9.1, "CCSD(T)": 9.14}, "Hartree–Fock_orbitals_[binding_eV,kinetic_eV,electrons]": [[9.7, 30.5, 2, "moved to the ionisation energy"], [12.1, 23.5, 2], [12.6, 23.1, 4], [13.0, 23.7, 4], [13.3, 21.9, 2], [13.4, 25.4, 2], [13.9, 26.7, 4], [14.4, 24.0, 2], [15.5, 28.7, 2], [15.8, 32.0, 2], [17.4, 31.7, 2], [19.1, 27.8, 2], [22.0, 32.1, 2], [26.3, 38.3, 2], [28.8, 16.3, 4], [29.2, 15.9, 2], [30.9, 39.7, 2], [43.4, 40.4, 6], [70.7, 27.8, 2], [306.8, 435.9, 6]], "BEB_cross_section_Å²": {"10 eV": 0.146, "12 eV": 0.491, "15 eV": 2.42, "20 eV": 7.06, "30 eV": 13.4, "50 eV": 18.5, "70 eV": 19.6, "100 eV": 19.0, "200 eV": 14.9, "500 eV": 8.68, "1000 eV": 5.24}, "its_peak": {"eV": 73, "Å²": 19.6}, "BEB_rate_coefficient_for_Maxwellian_electrons_m³_per_s": {"kT = 2 eV": {"value": 4e-16, "with_the_methods'_highest_and_lowest_ionisation_energies": [4e-16, 4.5e-16]}, "kT = 3 eV": {"value": 3.5e-15, "with_the_methods'_highest_and_lowest_ionisation_energies": [3.5e-15, 3.7e-15]}, "kT = 5 eV": {"value": 2.4e-14, "with_the_methods'_highest_and_lowest_ionisation_energies": [2.4e-14, 2.5e-14]}, "kT = 10 eV": {"value": 1.3e-13, "with_the_methods'_highest_and_lowest_ionisation_energies": [1.3e-13, 1.4e-13]}}, "on_G₀W₀'s_levels": {"G₀W₀_levels_[binding_eV,kinetic_eV,electrons,make-up]": [[9.2, 31.7, 2, "62% C 2p, 21% Cl 3p"], [11.3, 23.9, 2, "99% Cl 3p"], [11.7, 23.5, 4, "92% Cl 3p"], [12.2, 24.0, 4, "80% Cl 3p"], [12.4, 24.3, 4, "76% Cl 3p"], [12.8, 27.4, 4, "69% Cl 3p"], [13.4, 25.1, 2, "50% Cl 3p, 34% C 2p"], [14.4, 30.8, 4, "62% C 2p, 30% H 1s"], [15.9, 31.7, 2, "70% C 2p, 23% H 1s"], [17.4, 28.3, 2, "62% C 2p, 27% H 1s"], [19.7, 32.5, 2, "38% C 2p, 32% H 1s"], [22.7, 39.2, 2, "48% C 2s, 24% C 2p"], [24.1, 16.3, 4, "90% Cl 3s"], [24.4, 16.1, 2, "86% Cl 3s"], [26.3, 40.2, 2, "64% C 2s"], [38.1, 40.3, 6, "97% Zr 4p"], [62.3, 27.9, 2, "97% Zr 4s", "DFT's"], [280.7, 435.4, 6, "99% C 1s", "DFT's"]], "BEB_cross_section_Å²": {"10 eV": 0.121, "12 eV": 0.585, "15 eV": 3.57, "20 eV": 8.93, "30 eV": 16.1, "50 eV": 21.5, "70 eV": 22.5, "100 eV": 21.6, "200 eV": 16.7, "500 eV": 9.65, "1000 eV": 5.8}, "its_peak": {"eV": 70, "Å²": 22.5}, "BEB_rate_coefficient_for_Maxwellian_electrons_m³_per_s": {"kT = 2 eV": 5.3e-16, "kT = 3 eV": 4.6e-15, "kT = 5 eV": 3.1e-14, "kT = 10 eV": 1.6e-13}, "agreement": "Its first level, at 9.24 eV, is 1% above ωB97M-V's vertical ionisation energy. Its peak is 15% above that on Hartree–Fock's levels, and its rate at kT = 3 eV is 32% above theirs."}, "in_ωB97M-V": {"dipole_moment_D": 3.77, "mean_polarisability_Å³": 17.7}, "atoms_in_ωB97X-D3(BJ)_Å": "Zr 0.000 0.000 0.000; C 0.320 -0.522 2.254; C -1.026 -0.117 2.237; C -1.416 1.090 1.690; H 1.091 0.244 2.382; H 0.596 -1.513 2.585; H -1.785 -0.889 2.349; H -2.459 1.310 1.508; H -0.736 1.941 1.716; Cl 1.041 1.999 -0.624; Cl 1.564 -1.695 -0.478; Cl -1.868 -0.641 -1.257", "run_times": ["ωB97X-D3(BJ) relaxations of a neutral species, with its vibrations, and its single points in four functionals and with spin–orbit coupling, and its ions at that structure, its Hartree–Fock orbitals and its dipole in small fields, in PySCF (12 atoms): 1,601 s on 8 vCPUs (Intel Xeon).", "ωB97X-D3(BJ) single points of a neutral and its cation, with the neutral's Hartree–Fock orbitals and G0W0 levels, in PySCF (12 atoms): 148 s on 8 vCPUs (Intel Xeon)."]}